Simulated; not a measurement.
{"formula": "K5TcO4F2", "space_group": "Amm2", "property": "magnetic ground state among collinear orders", "method": {"name": "r²SCAN", "program": "dft", "known_error": "On insulators without a U in our tests, it told rightly whether a magnet has a net moment or is an antiferromagnet in 124 of 135, missed measured ordered moments by 0.4 μB on average, and gave an order to 9 of 22 that really have none. Its competing phases and elements may have used any of our builds. Put on one zero, their energies agreed within 0.13 meV per atom in nine of ten, but about one magnetic run in fifty ended in another state."}, "notes": ["The moments are spins alone, and a site's is that within a sphere whose radius is about 0.4 of its atom's shortest bond. That holds only a third to three quarters of a 4d or 5d ion's spin.", "A label such as O1 counts that element's sites, in the structure's order."], "caution": "Some of these results are doubtful; see the notes after them.", "structure": {"cell": {"a": 7.675, "b": 9.726, "c": 6.283}, "sites": [["K", "2a", 0, 0, 0], ["K", "8f", 0.2589, 0.1879, 0.4878], ["Tc", "2b", 0.5, 0, -0.005], ["O", "4c", 0.3071, 0, 0.1664], ["O", "4e", 0.5, 0.1481, 0.8133], ["F", "4d", 0, 0.2119, 0.7507]], "relaxed_in": "r²SCAN", "starting_structure": "a calculated one from the Alexandria database"}, "values": {"magnetic_order": "antiferromagnetic", "kind_of_order_is_decided_in_this_method": true, "net_moment_μB_per_formula_unit": 0.0, "site_moments_μB": {"Tc": [0.9, -0.9], "O1": [0.11, -0.11], "O2": [0.12, -0.12]}, "list_of_orders": [{"order": "the ground state's order (spins opposed in half of the Tc–Tc pairs at 5.79 Å and none at 7.68 Å)", "energy_meV_per_magnetic_atom": -1.0}, {"order": "spins opposed in half of the Tc–Tc pairs at 5.79 Å and all at 7.68 Å", "energy_meV_per_magnetic_atom": -0.9}, {"order": "spins opposed in all of the Tc–Tc pairs at 5.79 Å and none at 7.68 Å", "energy_meV_per_magnetic_atom": -0.6}, {"order": "spins opposed in all of the Tc–Tc pairs at 5.79 Å and all at 7.68 Å", "energy_meV_per_magnetic_atom": -0.6}, {"order": "parallel spins", "energy_meV_per_magnetic_atom": 0}]}, "ground_state": {"method": "r²SCAN", "program": "dft", "energy_above_hull_meV_per_atom": 5}, "notes_on_the_results": {"notes": ["By their coarse meshes of k-points, the list's energies can be several meV off.", "Spins are opposed in half of the Tc–Tc pairs at 5.79 Å and in all at 6.28 Å. The spins form alternating (011) layers, 5.3 Å apart.", "This is the lowest state found from seven collinear starts. The list's distances and energies, per Tc, are from rougher runs with fewer k-points, on the structure relaxed from parallel spins. With the full k-points, and relaxed only where that promised a gain, this state lies 1.0 meV per Tc below parallel spins. Relaxing this order promised next to no gain, so its structure is the one to which the parallel start relaxed. The list leaves out further states, from 0.0 up.", "Without a U, the gap in r²SCAN of a compound with moments on an open d shell can be several times too narrow."]}}